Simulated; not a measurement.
{"formula": "CsSCN", "space_group": "Pnma", "property": "the elastic constants, and the bulk, shear and Young's moduli", "method": {"name": "small strains, starting from the crystal as relaxed in vdW-DF2", "program": "VASP 6.6.1", "run_in": "vdW-DF2", "as_run": ["VASP strained the relaxed crystal, in vdW-DF2."], "in_general": "The cell is strained slightly along each independent direction, its atoms are relaxed, and the elastic constants are read from the stresses, in the ground state's own method and magnetic order. The moduli are Hill's means for a dense polycrystal at 0 K. They say how a perfect crystal gives at first, and nothing of when it yields or breaks. Our DFT code, VASP or ABINIT gives the forces and stresses, and our own scripts fit the constants to them. Outside our DFT code they also relax the atoms, and they correct VASP's stress for its cutoff."}, "notes": ["VASP strained the relaxed crystal, in vdW-DF2."], "values": {"bulk_modulus_in_GPa": 15, "shear_modulus_in_GPa": 5, "Young's_modulus_in_GPa": 14}, "structure": {"cell": {"a": 8.206, "b": 6.381, "c": 8.45}, "sites": [["Cs", "4c", 0.1712, 0.25, 0.1081], ["C", "4c", 0.1713, 0.25, 0.5594], ["N", "4c", 0.2845, 0.25, 0.472], ["S", "4c", 0.0171, 0.25, 0.685]], "relaxed_in": "vdW-DF2", "starting_structure": "a calculated one from the Materials Project"}, "notes_on_the_results": {"notes": ["Elastic constants in GPa (atoms relaxed under strains of about 1%, x along a and y in the plane of a and b): C₁₁ = 21.7, C₁₂ = 8.1, C₁₃ = 16.3, C₂₂ = 24.8, C₂₃ = 6.8, C₃₃ = 29.1, C₄₄ = 2.5, C₅₅ = 8.6, C₆₆ = 3.6.", "A polycrystal, by Hill's mean: bulk modulus 15.1 GPa, shear modulus 5.2 GPa, Young's modulus 13.9 GPa, Poisson's ratio 0.35."]}, "run_times": {"this_calculation": ["The learned potential PET-OMat, finite-difference Hessian to precondition DFT's relaxation, 7 runs (16 atoms): 8 to 11 s each on 4 vCPUs (Intel Xeon), summing to 69 s.", "VASP, vdW-DF2 relaxation in a fixed cell for the elastic constants, 7 runs (16 atoms, 54 k-points): from 2.2 min (2 steps) to 9.4 min (6 steps) on 32 vCPUs, summing to 45 min.", "Together these used 24 vCPU-hours."]}}